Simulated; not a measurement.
{"formula": "Ni2IrZn", "space_group": "Cmmm", "property": "magnetic ground state among collinear orders", "method": {"name": "r²SCAN", "program": "dft", "known_error": "On metals of V to Ni other than oxides and halides in our tests, it told rightly whether a magnet has a net moment or is an antiferromagnet in 82 of 96, made strong magnets' net moments 14% too large on average, and gave moments to 13 of 22 that have no magnetic order. Its competing phases and elements may have used any of our builds. Put on one zero, their energies agreed within 0.13 meV per atom in nine of ten, but about one magnetic run in fifty ended in another state."}, "notes": ["The moments are spins alone, and a site's is that within a sphere whose radius is about 0.4 of its atom's shortest bond.", "The values leave out spin–orbit coupling.", "Plain r²SCAN's moments in the antiferromagnetic metals that we tested were about right where the measured ones are large, but 1 to 2 μB too high where those are about 2 μB or less. Plain r²SCAN also gives moments, small or large, to many metals that have no magnetic order."], "caution": "Some of these results are doubtful; see the notes after them.", "values": {"magnetic_order": "antiferromagnetic", "kind_of_order_is_decided_in_this_method": false, "net_moment_μB_per_formula_unit": 0.0, "site_moments_μB": {"Ni": [0.28, -0.28]}, "list_of_orders": [{"order": "the ground state's order (spins opposed in none of the Ni–Ni pairs at 2.58 Å and all at 2.62 Å)", "energy_meV_per_magnetic_atom": -3.1}, {"order": "parallel spins (0.3 μB on Ir)", "energy_meV_per_magnetic_atom": 0}]}, "structure": {"cell": {"a": 5.166, "b": 7.145, "c": 2.617}, "sites": [["Ni", "4e", 0.25, 0.25, 0], ["Ir", "2c", 0.5, 0, 0.5], ["Zn", "2d", 0, 0, 0.5]], "relaxed_in": "r²SCAN", "starting_structure": "a calculated one from the Alexandria database"}, "ground_state": {"method": "r²SCAN", "program": "dft", "energy_above_hull_meV_per_atom": 9}, "notes_on_the_results": {"notes": ["By their coarse meshes of k-points, the list's energies can be several meV off.", "The magnetic order is undecided, since the lowest states are too close to rank with confidence. One of them has a net moment of 0.4 μB per formula unit, and the values are for another. Spins are parallel out to 2.58 Å, and opposed in all of the Ni–Ni pairs at 2.62 Å and in none at 3.57 Å. The spins form alternating (001) layers, 2.6 Å apart. DFT often gives a metal weak moments that the real one lacks, so this one's may not be real.", "This is the lowest state found from ten collinear starts. The list's distances and energies, per Ni, are from rougher runs with fewer k-points, on the structure relaxed from parallel spins. With the two compared states relaxed and with the full k-points, this state lies 2.2 meV per Ni below parallel spins."]}}